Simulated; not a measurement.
{"title": "First ligand exchange, on α-cristobalite SiO₂(101) with 4.9 single silanols per nm²: WF₆ binds at O–H and loses F as HF", "sort": "first ligand exchange", "process": "Steps of this sort occur in a precursor's half-cycle of atomic layer deposition. These molecules and this surface are one of many combinations that were calculated for comparison, and need not be a working process.", "equation": "O–H* + WF₆ → O–WF₅* + HF", "notation": "A star marks what is bound to the surface.", "surface": "α-cristobalite SiO₂(101) with 4.9 single silanols per nm²", "molecules": ["WF₆, tungsten hexafluoride", "HF, hydrogen fluoride"], "series": [{"series": "on several surfaces: WF₆ binds at X–H and loses F as HF", "what_changes": "the surface", "here": "α-cristobalite SiO₂(101) with 4.9 single silanols per nm²"}, {"series": "on α-cristobalite SiO₂(101) with 4.9 single silanols per nm²: MF₆ binds at O–H and loses F as HF", "what_changes": "the central atom M", "here": "W"}, {"series": "on α-cristobalite SiO₂(101) with 4.9 single silanols per nm²: WL₆ binds at O–H and loses L as HL", "what_changes": "the ligand L", "here": "F"}, {"series": "on α-cristobalite SiO₂(101) with 4.9 single silanols per nm²: WF₆ loses one F after another, the first as it arrives from the gas", "what_changes": "the number of ligands already lost", "here": 0}], "method": {"slab": "The slab was cut from the bulk crystal, with two sheets of tetrahedra. Its lowest layers are held at the bulk's places, and their cut bonds are capped with H. Its top was annealed with the learned potential PET-MAD-S 1.6, and r²SCAN+rVV10 then chose among several forms. The cell has r²SCAN+rVV10's own lattice constants. For this record DFT relaxed all but the 40 held atoms of the slab's 112 (Si₃₂H₁₆O₆₄), in a periodic cell of 12.86 by 12.86 Å at 99° (1.63 nm²) that is 25 Å high.", "dft": "Plane-wave PAW DFT in our DFT code, with a cutoff of 570 eV (around which the plane waves fade out), the Γ point alone, Gaussian smearing of 0.01 eV and a dipole correction. Each gas is one molecule in a box, at the same cutoff. Structures were converged on r²SCAN+rVV10's own forces, to 0.03 eV/Å unless a doubt says otherwise, by our optimiser, in which a learned potential only chooses the next point. Each energy is then a single point with a search for lower electronic states, magnetic ones included. The values in HSE06-D3(BJ), rev-vdW-DF2, RPBE and ωB97M-V are such single points on r²SCAN+rVV10's structures, and not those methods' own minima or saddles. RPBE has no dispersion term, so can put a state that dispersion binds, as it does a large adsorbed molecule, far too high.", "search": "Paths were searched with the potential PET-MAD (PET-MAD-S 1.6, learned from r²SCAN without spin), with D3(BJ) added. From 16 choices of reacting atoms it relaxed 216 poses with the bonds half made, tried to climb from 32 of them to saddles, and drove the bonds from 20 other starts, and found 51 paths, repeats included. The choices were of these sorts: at an OH bonded to one Si, with that group's own hydrogen; at an OH bonded to one Si, with the proton of a neighbour, an OH bonded to one Si; at an OH bonded to one Si, with that group's own hydrogen, from a start that also touches an OH bonded to one Si. A second learned potential made 174 further searches for saddles and relaxed 200 poses of the adsorbed gas. The path that is given began as the second potential's proposal. 10 of the lowest paths were then tried in DFT. The record gives one that runs downhill from the gas if there is one, and otherwise the lowest, preferring those without side reactions. Each saddle has a negative curvature in DFT, and was followed down on both sides. A lower path, or another reaction altogether, may exist. Any barrier between the gas and the path's start wasn't searched for in DFT.", "zero_point_terms": "They are harmonic, from the vibrations of 13 atoms at and around the reacting bonds, with all the others held. Each is for r²SCAN+rVV10's own states, and needn't suit a method whose value is between others.", "warnings": "The optimiser's points go through the program's interface for dynamics, which can warn of a trajectory's energy whenever the search jumps to an unrelated structure. A real change of electronic state at a given structure shows against its single point, and is then listed as a doubt."}, "known_errors": ["This sort of step missed our check against measurements. Against 4 measured apparent activation energies, of silanes with silica's OH and of water with Al–CH₃, with zero-point terms added, r²SCAN+rVV10 was off by 0.27 eV on average (31% of their mean size), and too low in 2. On the same structures the error was 0.26 eV (30%) in HSE06-D3(BJ), 0.28 eV (33%) in rev-vdW-DF2, 0.48 eV (56%) in RPBE. Of 5 differences over 0.3 eV between those cases, r²SCAN+rVV10 had the right sign in 3, and was off by 0.45 eV (55%) on average. One reference was measured in supercritical CO₂, and one is our slope through two measured rates. No barrier of a metal precursor, or on a nitride, was checked. As a rough test of energies, one molecule's ligand exchanges in r²SCAN+rVV10 released this share of a whole cycle's measured heat, which includes the film's condensation: 72% for Al₂O₃.", "In 97 random steps of this kind, searched with one potential, a second search with twice the tries found a path more than 0.1 eV lower, or one with no barrier, in 16, where barriers averaged 0.9 eV. Three slower ones hadn't ended, and neither search can find a mechanism that wasn't among its routes.", "On our structures, mostly of non-metals, VASP's single points repeated 133 of r²SCAN+rVV10's barriers to 0.008 eV on average (1% of their mean size), and 159 reaction energies to 0.012 eV (1%). A finer k-mesh moved such values by under 0.01 eV on average (under 1%), and by 0.17 eV at most.", "Energies are electronic ones, extrapolated to no smearing, with no zero-point, thermal or entropy terms and no spin–orbit coupling. They hold for this slab and coverage, and the slab's size wasn't varied for this case."], "reacting_bonds": {"site_and_mechanism": "at an OH bonded to one Si, with the proton of a neighbour, an OH bonded to one Si", "bonds_to_form": ["H101–F115", "W113–O105"], "bonds_to_break": ["O97–H101"], "pairs_that_the_search_drew_together": ["H109–O97"], "bonds_free_to_break_or_stay": ["W113–F115", "O105–H109"]}, "outcome": "One saddle was found on the path.", "values": [{"quantity": "barrier", "definition": "The energy of the saddle less that of the adsorbed complex. The path itself starts 0.13 eV above the latter, and no barrier between those two was calculated.", "eV": {"r²SCAN+rVV10": 0.71, "HSE06-D3(BJ)": 0.83, "rev-vdW-DF2": 0.83, "RPBE": 1.29, "ωB97M-V": 0.81}, "agreement": "The slab's 4 methods with dispersion span 0.12 eV, or 17% of r²SCAN+rVV10's value.", "zero_point_term_to_add_eV": {"r²SCAN+rVV10": -0.01}}, {"quantity": "saddle's energy from the gas", "definition": "The energy of the saddle less that of the reactants apart. It's negative where the saddle lies below the gas's level.", "eV": {"r²SCAN+rVV10": 0.35, "HSE06-D3(BJ)": 0.43, "rev-vdW-DF2": 0.58, "RPBE": 1.5, "ωB97M-V": 0.46}, "agreement": "The slab's 4 methods with dispersion agree on the sign, and span 0.23 eV, or 66% of r²SCAN+rVV10's value. RPBE, without dispersion, has the same sign as r²SCAN+rVV10.", "zero_point_term_to_add_eV": {"r²SCAN+rVV10": 0.01}}, {"quantity": "reverse barrier", "definition": "The energy of the saddle less that of the path's end.", "eV": {"r²SCAN+rVV10": 0.74, "HSE06-D3(BJ)": 0.8, "rev-vdW-DF2": 0.73, "RPBE": 0.87, "ωB97M-V": 0.75}, "agreement": "The slab's 4 methods with dispersion span 0.07 eV, or 9% of r²SCAN+rVV10's value.", "zero_point_term_to_add_eV": {"r²SCAN+rVV10": -0.01}}, {"quantity": "largest rise", "definition": "Each method's own largest rise from one state to a later one, between the reactants and the products, among the states that it calculated. In r²SCAN+rVV10 it's from the adsorbed complex to the saddle.", "eV": {"r²SCAN+rVV10": 0.71, "HSE06-D3(BJ)": 0.83, "rev-vdW-DF2": 0.83, "RPBE": 1.5, "ωB97M-V": 0.81}, "agreement": "The slab's 4 methods with dispersion span 0.12 eV, or 17% of r²SCAN+rVV10's value.", "zero_point_term_to_add_eV": {"r²SCAN+rVV10": -0.01}}, {"quantity": "adsorption energy", "definition": "The energy of the adsorbed complex less that of the reactants apart. It's negative where the gas binds, before it reacts. Only places near the reacting sites were searched.", "eV": {"r²SCAN+rVV10": -0.36, "HSE06-D3(BJ)": -0.4, "rev-vdW-DF2": -0.25, "RPBE": 0.21, "ωB97M-V": -0.35}, "agreement": "The slab's 4 methods with dispersion agree on the sign, and span 0.15 eV, or 42% of r²SCAN+rVV10's value. RPBE, without dispersion, has the opposite sign to r²SCAN+rVV10.", "zero_point_term_to_add_eV": {"r²SCAN+rVV10": 0.01}}, {"quantity": "reaction energy", "definition": "The energy of the products apart less that of the reactants apart. It's negative where the step releases energy. The surface after was relaxed from this path's end, and may not be in its lowest form.", "eV": {"r²SCAN+rVV10": -0.1, "HSE06-D3(BJ)": -0.31, "rev-vdW-DF2": -0.06, "RPBE": 0.13, "ωB97M-V": -0.14}, "agreement": "The slab's 4 methods with dispersion agree on the sign, and span 0.25 eV. RPBE, without dispersion, has the opposite sign to r²SCAN+rVV10.", "zero_point_term_to_add_eV": {"r²SCAN+rVV10": -0.08}}, {"quantity": "reaction energy to the lowest product found", "definition": "The same equation's energy, to the lowest product of a separate search over sites and conformers, which a learned potential proposed and DFT relaxed. No path to that product was calculated. This case's series take this value. Its route or site, before it relaxed: at an OH bonded to one Si, with that group's own hydrogen. In it O105 is bonded to Si81 and W113; W113 is bonded to O105, F118, F116, F114, F119 and F117.", "eV": {"r²SCAN+rVV10": -0.17, "HSE06-D3(BJ)": -0.37, "rev-vdW-DF2": -0.13, "RPBE": 0.11, "ωB97M-V": -0.21}, "agreement": "The slab's 4 methods with dispersion agree on the sign, and span 0.24 eV, or 141% of r²SCAN+rVV10's value. RPBE, without dispersion, has the opposite sign to r²SCAN+rVV10."}, {"quantity": "reaction energy before anything leaves", "definition": "The energy of the path's end less that of the reactants apart.", "eV": {"r²SCAN+rVV10": -0.39, "HSE06-D3(BJ)": -0.36, "rev-vdW-DF2": -0.15, "RPBE": 0.64, "ωB97M-V": -0.29}, "agreement": "The slab's 4 methods with dispersion agree on the sign, and span 0.24 eV, or 62% of r²SCAN+rVV10's value. RPBE, without dispersion, has the opposite sign to r²SCAN+rVV10.", "zero_point_term_to_add_eV": {"r²SCAN+rVV10": 0.02}}, {"quantity": "desorption energy of what leaves", "definition": "The energy of the products apart less that of the path's end. It includes the surface's relaxation afterwards, and no barrier to it was searched for.", "eV": {"r²SCAN+rVV10": 0.29, "HSE06-D3(BJ)": 0.05, "rev-vdW-DF2": 0.09, "RPBE": -0.5, "ωB97M-V": 0.15}, "agreement": "The slab's 4 methods with dispersion agree on the sign, and span 0.24 eV, or 83% of r²SCAN+rVV10's value. RPBE, without dispersion, has the opposite sign to r²SCAN+rVV10.", "zero_point_term_to_add_eV": {"r²SCAN+rVV10": -0.1}}], "rate_constants": {"about": "log₁₀ of rates in s⁻¹ over one saddle at one site, by harmonic transition-state theory. Each takes its method's energies, and r²SCAN+rVV10's quantum vibrations of the atoms that the zero-point terms cover, with those under 50 cm⁻¹ raised to that. The spread is that of the methods with dispersion. It isn't the whole error, since tunnelling, other paths, anharmonic motion and the other atoms' entropy are left out. None is given where a barrier is too low for the theory, or from a molecule that the method binds by under 3kT. They haven't been checked against measurements, and aren't rates of growth or etching.", "tables": [{"of": "From the gas over the saddle. It's for a free site and an ideal gas at 1 Torr, and holds while adsorbed molecules mostly desorb again. None is given where they would mostly fill the site.", "rates": [{"celsius": 100, "log10_per_second": {"r²SCAN+rVV10": -5.1, "HSE06-D3(BJ)": -6.2, "rev-vdW-DF2": -8.2, "RPBE": -20.6, "ωB97M-V": -6.5}, "spread_in_decades": 3.1}, {"celsius": 200, "log10_per_second": {"r²SCAN+rVV10": -4.0, "HSE06-D3(BJ)": -4.9, "rev-vdW-DF2": -6.5, "RPBE": -16.3, "ωB97M-V": -5.2}, "spread_in_decades": 2.5}, {"celsius": 300, "log10_per_second": {"r²SCAN+rVV10": -3.3, "HSE06-D3(BJ)": -4.1, "rev-vdW-DF2": -5.3, "RPBE": -13.5, "ωB97M-V": -4.3}, "spread_in_decades": 2.0}, {"celsius": 400, "log10_per_second": {"r²SCAN+rVV10": -2.8, "HSE06-D3(BJ)": -3.5, "rev-vdW-DF2": -4.5, "RPBE": -11.4, "ωB97M-V": -3.6}, "spread_in_decades": 1.7}]}, {"of": "From the adsorbed complex over the saddle. The molecule can desorb instead, so this doesn't rank gases by how readily they react.", "rates": [{"celsius": 100, "log10_per_second": {"r²SCAN+rVV10": 1.5, "HSE06-D3(BJ)": -0.1, "rev-vdW-DF2": 0.0, "RPBE": null, "ωB97M-V": 0.3}, "spread_in_decades": 1.6}, {"celsius": 200, "log10_per_second": {"r²SCAN+rVV10": 3.4, "HSE06-D3(BJ)": 2.1, "rev-vdW-DF2": 2.2, "RPBE": null, "ωB97M-V": 2.4}, "spread_in_decades": 1.3}, {"celsius": 300, "log10_per_second": {"r²SCAN+rVV10": 4.6, "HSE06-D3(BJ)": 3.6, "rev-vdW-DF2": 3.6, "RPBE": null, "ωB97M-V": 3.8}, "spread_in_decades": 1.0}, {"celsius": 400, "log10_per_second": {"r²SCAN+rVV10": 5.5, "HSE06-D3(BJ)": 4.6, "rev-vdW-DF2": 4.6, "RPBE": null, "ωB97M-V": 4.8}, "spread_in_decades": 0.9}]}, {"of": "Backwards from the path's end over the saddle. The molecule can desorb instead, so this doesn't rank gases by how readily they react.", "rates": [{"celsius": 100, "log10_per_second": {"r²SCAN+rVV10": 2.3, "HSE06-D3(BJ)": null, "rev-vdW-DF2": null, "RPBE": null, "ωB97M-V": null}}, {"celsius": 200, "log10_per_second": {"r²SCAN+rVV10": 4.4, "HSE06-D3(BJ)": null, "rev-vdW-DF2": null, "RPBE": null, "ωB97M-V": null}}, {"celsius": 300, "log10_per_second": {"r²SCAN+rVV10": 5.8, "HSE06-D3(BJ)": null, "rev-vdW-DF2": null, "RPBE": null, "ωB97M-V": null}}, {"celsius": 400, "log10_per_second": {"r²SCAN+rVV10": 6.7, "HSE06-D3(BJ)": null, "rev-vdW-DF2": null, "RPBE": null, "ωB97M-V": null}}]}]}, "states": {"about": "All of these are r²SCAN+rVV10's, unless a key names another method. An atom's number is its place in the cell, and a bonded neighbour is any atom within about 1.3 times the sum of the covalent radii, which at a saddle can be a mere contact. Energies count from the surface before the step, with any arriving gas far away. An imaginary wavenumber is from DFT's curvature along a direction that the optimiser's model gave, so its size is a lower limit. Stiff vibrations are the harmonic ones above 1300 cm⁻¹, of the atoms around the reacting bonds alone. A slab's gap and edges are those of the whole thin slab at its k-points, surface states and underside included, so they aren't the material's own. Where a molecule has no bound empty level, its LUMO is a state of its box. The dipole is the whole cell's, and is positive where its positive end is on top.", "in_order": [{"state": "the surface before the step", "is": "a minimum", "lengths_Å": {"O97–H101": 0.97, "H109–O97": 2.55, "O105–H109": 0.96}, "stiff_vibrations_per_cm": [3724, 3803], "bonded_neighbours_Å": {"O97": "H101 0.97, Si73 1.63", "H101": "O97 0.97", "O105": "H109 0.96, Si81 1.63", "H109": "O105 0.96"}, "bader_charges_e": {"O97": -1.46, "H101": 0.62, "O105": -1.45, "H109": 0.62}, "gap_eV": {"r²SCAN+rVV10": 6.72, "HSE06-D3(BJ)": 7.77}, "band_edges_from_the_vacuum_eV": {"r²SCAN+rVV10": {"highest_filled": -8.31, "lowest_empty": -1.59}, "HSE06-D3(BJ)": {"highest_filled": -9.17, "lowest_empty": -1.4}}, "dipole_e_Å": -0.08}, {"state": "the arriving gas", "is": "a molecule of WF₆", "lengths_Å": {"W113–F115": 1.84}, "bonded_neighbours_Å": {"W113": "F119 1.84, F118 1.84, F117 1.84, F114 1.84, F115 1.84, F116 1.84", "F115": "W113 1.84"}, "bader_charges_e": {"W113": 3.51, "F115": -0.58}, "homo_lumo_gap_eV": {"r²SCAN+rVV10": 5.94, "HSE06-D3(BJ)": 7.39}}, {"state": "the adsorbed complex", "is": "a minimum off the path, the lowest that was found with the gas whole, which may lie at another site", "energy_eV": -0.36, "lengths_Å": {"W113–F115": 1.83, "F114–H111": 2.12, "F118–Si74": 3.23}, "stiff_vibrations_per_cm": [3735, 3806], "bonded_neighbours_Å": {"Si74": "O67 1.61, O69 1.61, O50 1.63, O98 1.63", "H111": "O107 0.96", "W113": "F115 1.83, F118 1.83, F119 1.83, F116 1.84, F117 1.84, F114 1.85", "F114": "W113 1.85", "F115": "W113 1.83", "F118": "W113 1.83"}, "bader_charges_e": {"Si74": 3.35, "H111": 0.63, "W113": 3.51, "F114": -0.61, "F115": -0.58, "F118": -0.58, "sum over the atoms from the gas": -0.02}, "gap_eV": {"r²SCAN+rVV10": 2.83, "HSE06-D3(BJ)": 4.01}, "dipole_e_Å": 0.02}, {"state": "the path's start", "is": "a minimum", "energy_eV": -0.24, "lengths_Å": {"H101–F115": 2.55, "W113–O105": 2.21, "O97–H101": 0.96, "H109–O97": 1.96, "W113–F115": 1.88, "O105–H109": 0.98}}, {"state": "the saddle", "is": "a saddle", "energy_eV": 0.35, "lengths_Å": {"H101–F115": 1.52, "W113–O105": 1.98, "O97–H101": 1.02, "H109–O97": 1.03, "W113–F115": 2.01, "O105–H109": 1.64}, "angles_deg": {"O97–H101–F115": 141, "W113–F115–H101": 121, "F115–W113–O105": 79, "H109–O105–W113": 107}, "imaginary_wavenumber_per_cm": 122, "stiff_vibrations_per_cm": [1660, 2660, 2962], "bonded_neighbours_Å": {"O97": "H101 1.02, H109 1.03, Si73 1.73", "H101": "O97 1.02", "O105": "Si81 1.64, W113 1.98", "H109": "O97 1.03", "W113": "F118 1.84, F114 1.85, F117 1.87, F116 1.89, F119 1.91, F115 2.01, O105 1.98", "F115": "W113 2.01"}, "bader_charges_e": {"O97": -1.42, "H101": 0.7, "O105": -1.43, "H109": 0.67, "W113": 3.46, "F115": -0.69}, "gap_eV": {"r²SCAN+rVV10": 3.74, "HSE06-D3(BJ)": 4.98}, "dipole_e_Å": -0.63}, {"state": "the path's end", "is": "a minimum", "energy_eV": -0.39, "lengths_Å": {"H101–F115": 1.04, "W113–O105": 1.84, "O97–H101": 1.33, "H109–O97": 0.97, "W113–F115": 2.25, "O105–H109": 4.02}, "stiff_vibrations_per_cm": [1392, 2052, 3673], "bonded_neighbours_Å": {"O97": "H109 0.97, Si73 1.66", "H101": "F115 1.04", "O105": "Si81 1.64, W113 1.84", "H109": "O97 0.97", "W113": "O105 1.84, F118 1.84, F117 1.86, F114 1.86, F119 1.90, F116 1.92, F115 2.25", "F115": "H101 1.04, W113 2.25"}, "bader_charges_e": {"O97": -1.43, "H101": 0.73, "O105": -1.34, "H109": 0.65, "W113": 3.45, "F115": -0.74}, "gap_eV": {"r²SCAN+rVV10": 4.03, "HSE06-D3(BJ)": 5.25}, "dipole_e_Å": -0.61}, {"state": "the surface after the step", "is": "a minimum", "lengths_Å": {"W113–O105": 1.83, "H109–O97": 0.96, "O105–H109": 3.77}, "stiff_vibrations_per_cm": [3818], "bonded_neighbours_Å": {"O97": "H109 0.96, Si73 1.62", "O105": "Si81 1.66, W113 1.83", "H109": "O97 0.96", "W113": "O105 1.83, F114 1.84, F116 1.84, F118 1.85, F117 1.86, F119 1.86"}, "bader_charges_e": {"O97": -1.45, "O105": -1.3, "H109": 0.62, "W113": 3.46}, "gap_eV": {"r²SCAN+rVV10": 3.25, "HSE06-D3(BJ)": 4.46}, "band_edges_from_the_vacuum_eV": {"r²SCAN+rVV10": {"highest_filled": -8.31, "lowest_empty": -5.06}, "HSE06-D3(BJ)": {"highest_filled": -9.23, "lowest_empty": -4.78}}, "dipole_e_Å": -0.17}, {"state": "the leaving gas", "is": "a molecule of HF", "lengths_Å": {"H101–F115": 0.92}, "stiff_vibrations_per_cm": [4092], "bonded_neighbours_Å": {"H101": "F115 0.92", "F115": "H101 0.92"}, "bader_charges_e": {"H101": 0.72, "F115": -0.72}, "homo_lumo_gap_eV": {"r²SCAN+rVV10": 9.74, "HSE06-D3(BJ)": 10.74}}]}, "structures": {"about": "Positions in Å of the reacting groups and the atoms that hold them, with the vacuum along +z. The slab is periodic in its plane, so two bonded atoms may be printed a cell apart. The minima and saddles are r²SCAN+rVV10's.", "the path's start": "Si73 4.95 7.44 12.32; Si81 5.11 12.17 12.69; O97 5.05 8.34 13.69; H101 4.91 7.95 14.55; O105 4.95 11.26 14.10; H109 5.01 10.29 13.98; W113 4.88 11.79 16.25; F114 5.76 12.87 17.46; F115 4.58 9.94 16.11; F116 6.62 11.20 15.98; F117 5.03 13.37 15.27; F118 3.99 11.46 17.83; F119 3.09 12.03 15.68", "the saddle": "Si73 4.91 7.49 12.25; Si81 5.09 12.12 12.71; O97 5.03 8.45 13.68; H101 4.49 8.47 14.54; O105 5.02 11.06 13.96; H109 5.17 9.46 13.61; W113 4.88 11.19 15.94; F114 6.23 11.93 16.97; F115 3.97 9.43 15.60; F116 6.28 9.94 15.75; F117 4.92 12.99 15.42; F118 4.25 10.76 17.61; F119 3.04 11.64 15.71", "the path's end": "Si73 5.01 7.35 12.33; Si81 5.12 12.34 12.76; O97 5.20 7.83 13.91; H101 4.45 8.72 14.55; O105 4.98 11.77 14.29; H109 6.11 7.91 14.24; W113 4.91 11.13 16.01; F114 6.58 11.77 16.51; F115 3.84 9.42 15.02; F116 6.14 9.75 15.50; F117 4.59 12.75 16.87; F118 4.63 10.10 17.51; F119 3.01 11.35 15.96"}, "run_times": ["search for the step's paths with the learned potential PET-MAD and D3(BJ) (119 atoms): 3,282 s on 16 vCPUs (Intel Xeon).", "first guesses at the step's saddles with the learned potential PET-MAD and D3(BJ) (119 atoms): 265 s on 16 vCPUs (Intel Xeon).", "searches for saddles and their ends with a learned potential, and not DFT, 3 runs (119 atoms): 43 to 456 s each on one shared H100.", "turning groups about their bonds, with no energies: 3 s on 4 vCPUs (AMD EPYC).", "relaxations with a learned potential, and not DFT, 2 runs (117 to 119 atoms): 39 to 53 s each on one shared H100.", "checks of the proposed structures with the learned potential PET-MAD and D3(BJ), 2 runs (119 atoms): 38 to 1,473 s each on 8 vCPUs (AMD EPYC).", "r²SCAN+rVV10 relaxation in our DFT code, with the learned potential PET-MAD choosing the steps, 11 runs (112 to 119 atoms): 35 to 101 s each on 16 vCPUs (AMD EPYC, Intel Xeon).", "r²SCAN+rVV10 single point in our DFT code, with a search for lower electronic states, 14 runs (112 to 119 atoms): 43 to 87 s each on 16 vCPUs (AMD EPYC).", "r²SCAN+rVV10 relaxation of a molecule in our DFT code, with the learned potential PET-MAD choosing the steps, 2 runs (2 to 7 atoms): 13 to 19 s each on 8 vCPUs (AMD EPYC).", "r²SCAN+rVV10 single point of a molecule in our DFT code, with a search for lower electronic states, 2 runs (2 to 7 atoms): 15 to 31 s each on 8 vCPUs (AMD EPYC).", "r²SCAN+rVV10 search for saddles and their ends in our DFT code, with the learned potential PET-MAD choosing the steps (119 atoms): 1,094 s on 16 vCPUs (AMD EPYC).", "search for the lowest product with the learned potential PET-MAD and D3(BJ) (119 atoms): 381 s on 16 vCPUs (Intel Xeon).", "rev-vdW-DF2 single point in our DFT code, with a search for lower electronic states, 2 runs (112 to 117 atoms): 31 to 33 s each on 16 vCPUs (AMD EPYC).", "RPBE single point in our DFT code, with a search for lower electronic states, 2 runs (112 to 117 atoms): 23 to 26 s each on 16 vCPUs (AMD EPYC).", "HSE06-D3(BJ) single point in our DFT code, with a search for lower electronic states, 2 runs (112 to 117 atoms): 14 s each on one H200.", "ωB97M-V single point in our DFT code, with a search for lower electronic states, 2 runs (112 to 117 atoms): 27 to 32 s each on one H200.", "rev-vdW-DF2 single point of a molecule in our DFT code, with a search for lower electronic states, 2 runs (2 to 7 atoms): 12 to 14 s each on 8 vCPUs (AMD EPYC).", "RPBE single point of a molecule in our DFT code, with a search for lower electronic states, 2 runs (2 to 7 atoms): 8 to 11 s each on 8 vCPUs (AMD EPYC).", "HSE06-D3(BJ) single point of a molecule in our DFT code, with a search for lower electronic states (7 atoms): 12 s on one H200.", "ωB97M-V single point of a molecule in our DFT code, with a search for lower electronic states (7 atoms): 14 s on one H200.", "HSE06-D3(BJ) single point of a molecule in our DFT code, with a search for lower electronic states (2 atoms): 10 s on 8 vCPUs (AMD EPYC).", "ωB97M-V single point of a molecule in our DFT code, with a search for lower electronic states (2 atoms): 34 s on 8 vCPUs (AMD EPYC).", "rev-vdW-DF2 single points on 4 structures in our DFT code, with a search for lower electronic states (119 atoms): 137 s on 16 vCPUs (AMD EPYC).", "RPBE single points on 4 structures in our DFT code, with a search for lower electronic states (119 atoms): 86 s on 16 vCPUs (AMD EPYC).", "HSE06-D3(BJ) single points on 4 structures in our DFT code, with a search for lower electronic states (119 atoms): 53 s on one H200.", "ωB97M-V single points on 4 structures in our DFT code, with a search for lower electronic states (119 atoms): 110 s on one H200.", "r²SCAN+rVV10 force constants by finite differences in our DFT code, 5 runs (112 to 119 atoms): 230 to 663 s each on 16 vCPUs (AMD EPYC).", "r²SCAN+rVV10 force constants by finite differences in our DFT code, 2 runs (2 to 7 atoms): 31 to 131 s each on 8 vCPUs (AMD EPYC)."]}